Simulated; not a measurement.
{"formula": "NaCrO2", "space_group": "R-3m", "property": "refractive index and optical absorption", "method": {"name": "r²SCAN+U by independent particles, moved to HSE06's gap, without excitons, local fields, phonons or spin–orbit coupling", "program": "dft", "known_error": "We have no test on magnets, and in our tests on 54 other crystals with direct gaps over 1.2 eV, it missed the refractive index measured below the gap by 3% on average."}, "notes": ["In a magnet one shift for all transitions is crude, and those within an ion's own shell, which colour many such crystals, are missing. Its magnetic order, with its orbitals, has less symmetry than the given structure, and so adds to any difference between polarisations. Domains, or warmth, would average that part out.", "The onsets share the error of HSE06's gap. In our tests on 44 magnetic insulators of 3d metals, HSE06 missed the measured gap, mostly an edge of absorption, by 0.7 eV on average, and was usually too wide.", "The remaining notes are on the crystal's structure and ground state.", "In our tests on oxides, the gap in r²SCAN with a U missed measured ones by 0.5 eV on average, and was about as often too wide as too narrow.", "r²SCAN+U can choose the wrong magnetic order, or give one to a crystal that really has none."], "caution": "Some of these results are doubtful; see the notes after them.", "structure": {"cell": {"a": 2.977, "c": 15.889}, "sites": [["Na", "3a", 0, 0, 0], ["Cr", "3b", 0, 0, 0.5], ["O", "6c", 0, 0, 0.233]], "relaxed_in": "r²SCAN+U (U = 1 eV on Cr)", "starting_structure": "a calculated one from the Materials Project"}, "values": {"refractive_index_at_long_wavelengths": 1.94, "electronic_permittivity": 3.76, "refractive_index_at_589_nm": 1.98, "refractive_index_at_589_nm_by_polarisation": {"across c": 2.03, "along c": 1.87}, "birefringence_at_long_wavelengths": 0.15, "birefringence_at_589_nm": 0.165, "abbe_number": 34, "onset_of_direct_absorption_at_1_per_μm_eV": 5.12, "onset_above_band_gap_eV": 0.27, "onset_of_direct_absorption_at_10_per_μm_eV": 5.33, "direct_absorption_at_589_nm_per_μm": 0, "efficiency_of_an_ideal_solar_cell_0.5_μm_thick_by_direct_absorption_percent": 0.0}, "ground_state": {"method": "r²SCAN+U", "program": "dft", "energy_above_hull_meV_per_atom": 0, "magnetic_order": "antiferromagnetic"}, "notes_on_the_results": {"notes": ["Every transition is moved up by 1.51 eV, which makes the least direct gap 4.88 eV, as in HSE06. The band gap in HSE06 is 4.85 eV, and without phonons nothing is absorbed between the two.", "The transition across r²SCAN+U's least direct gap is weak: its Kane energy 2|p|²/m is 0.02 eV, as a mean over polarisations (0.03 across c and 0.00 along c). The first transition at that point whose mean Kane energy is 1 eV or more lies 1.79 eV higher.", "Some polarisation reaches 1 per μm at 5.06 eV, and at 5.22 eV all of them do, a spread of 0.16 eV. By axis, it is first reached at 5.10 eV across c and 5.22 eV along c.", "Up to 12 eV, the mean ε₂, smoothed, has 5 peaks, of which the lowest in energy and the most prominent are 2.1 at 5.8 eV, 5.7 at 7.1 eV, 6.2 at 8.5 eV and 5.4 at 9.6 eV.", "The order of its spins splits polarisations that the given structure makes alike, so the spread of the onsets is unsure, and the birefringence may owe something to that order.", "The remaining notes are on the crystal's structure and ground state.", "A non-collinear magnetic order, of which none was calculated, is likely to be lower.", "In its magnetic order, a distortion strains the crystal by up to 0.3% and shifts atoms by up to 0.01 Å, which is averaged out in the structure that is given."]}, "run_times": {"this_property": ["HSE06 single point with band energies (16 atoms, 36 k-points, bands at 9 k-points, spin-polarised): 27 s on 16 vCPUs (Intel Xeon 6975P-C).", "r²SCAN+U single point with independent-particle optics, 2 runs (16 atoms, 400 k-points, spin-polarised): 49 s (1 k-point for the optics, 44 empty bands) and 17 min (60 empty bands) on 16 vCPUs (AMD EPYC).", "Together these used 4.8 vCPU-hours."]}}